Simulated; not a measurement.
{"material": "amorphous Si₇₀Al₁₅Sr₁₅ oxide", "nominal_atomic_percent": {"Al": 5.41, "O": 63.96, "Si": 25.23, "Sr": 5.41}, "how_its_cells_were_made": "The learned potential PET-MAD-S 1.6 cooled 6 melts of about 99 atoms (starting temperature 3900 to 4500 K) at 85 to 99 K/ps, with its pressure corrected to DFT's, to 45% of their starting temperature, and then to 300 K in a few ps. VASP, in r²SCAN+rVV10 without spin, then relaxed each glass's atoms and volume at 0 K. Springs kept the hot anions from pairing. So fast a quench leaves more disorder than a real glass has, and the composition may really crystallise or unmix.", "cell": "Number 5 of 6. One cell's values scatter about the glass's.", "atoms_in_the_cell": {"Al": 4, "O": 62, "Si": 25, "Sr": 6}, "structure": {"method": "A learned potential's quench, last relaxed in r²SCAN+rVV10 by our DFT code.", "cubic_cell_side_angstrom": 11.215, "positions_angstrom": {"Al": [[3.0, 1.43, 5.55], [10.02, 8.38, 11.13], [6.23, 0.78, 1.82], [10.72, 0.32, 7.04]], "O": [[4.92, 3.09, 8.41], [0.12, 3.6, 4.31], [0.74, 0.42, 1.87], [10.35, 8.01, 4.6], [4.14, 9.62, 0.28], [8.38, 8.01, 6.27], [6.47, 3.65, 5.13], [3.03, 7.67, 10.23], [6.4, 4.1, 10.27], [2.02, 0.99, 4.17], [7.41, 3.78, 7.71], [4.69, 1.62, 5.23], [10.24, 9.92, 0.9], [7.16, 1.77, 9.27], [3.88, 5.3, 9.49], [0.83, 6.11, 8.71], [7.87, 6.03, 11.0], [4.11, 7.57, 5.2], [8.14, 9.17, 3.05], [7.49, 1.52, 6.21], [2.27, 3.91, 8.28], [0.62, 9.25, 2.86], [6.5, 1.56, 3.33], [9.5, 1.07, 8.07], [9.52, 6.42, 9.09], [3.15, 0.24, 6.88], [3.25, 11.04, 2.27], [0.79, 6.6, 2.97], [9.02, 3.75, 5.68], [3.66, 8.5, 2.7], [7.77, 0.13, 1.33], [6.31, 4.94, 1.68], [9.37, 4.85, 3.22], [5.35, 6.54, 11.1], [2.51, 6.23, 6.71], [9.03, 0.27, 10.35], [9.33, 2.17, 3.48], [2.5, 2.24, 1.71], [0.02, 1.88, 6.38], [6.01, 7.8, 3.45], [7.43, 10.51, 8.4], [3.26, 2.73, 10.38], [10.99, 8.45, 9.7], [5.03, 1.65, 0.89], [3.95, 4.21, 1.04], [8.36, 9.01, 10.97], [4.21, 5.96, 3.05], [1.64, 8.15, 4.99], [0.42, 4.49, 6.71], [5.67, 10.2, 2.27], [0.8, 10.71, 7.79], [10.01, 4.28, 10.65], [6.37, 10.13, 4.79], [5.21, 7.51, 8.64], [4.71, 3.45, 3.33], [1.55, 9.5, 0.36], [9.99, 10.23, 6.06], [2.85, 10.23, 9.31], [10.2, 6.74, 0.46], [2.77, 8.87, 7.17], [2.35, 3.02, 5.77], [10.84, 7.87, 7.16]], "Si": [[6.44, 5.37, 0.1], [2.73, 7.7, 6.06], [9.85, 8.6, 6.06], [0.58, 7.9, 3.79], [6.46, 3.18, 8.93], [8.24, 0.54, 8.95], [0.57, 10.08, 1.52], [4.38, 6.83, 9.78], [3.61, 3.76, 9.17], [6.63, 9.34, 3.46], [2.34, 10.34, 7.75], [5.62, 2.52, 4.28], [9.43, 5.75, 10.64], [8.68, 10.5, 0.35], [9.66, 3.55, 4.11], [2.11, 0.92, 2.59], [7.59, 3.1, 6.17], [3.75, 2.62, 0.71], [1.6, 5.22, 7.58], [4.13, 9.79, 1.87], [4.44, 7.43, 3.64], [0.77, 3.16, 5.73], [2.84, 9.24, 10.58], [4.82, 4.68, 2.32], [10.91, 7.27, 8.64]], "Sr": [[10.03, 3.45, 8.34], [8.29, 6.78, 3.99], [7.44, 8.11, 8.59], [5.71, 11.14, 6.78], [0.16, 4.74, 1.83], [8.58, 0.19, 4.3]]}}, "density": {"method": "The volume that VASP's r²SCAN+rVV10 gave after the learned potential's quench.", "known_error": "It was 4% from the measured density (root mean square) in 45 oxide glasses and dense films.", "g_per_cm3": 2.74}, "thermal_conductivity": {"method": "Calculated by the harmonic theory of Allen and Feldman, in r²SCAN+rVV10 without spin, by our plane-wave PAW DFT code. That relaxed the cell's atoms again at its volume, to 0.003 eV/Å, and found its force constants by perturbation theory, at 500 eV and Γ. They were interpolated to 4×4×4 wavevectors, with the long-ranged forces of the Born charges. A mode's diffusivity sums its couplings to the others by the heat flux, and we gave that sum's delta function a Gaussian's standard deviation of 1.5 meV, which is four spacings of the lower half of the modes. The modes have Bose–Einstein statistics, and the structure is frozen at every temperature. Anharmonicity, the long free paths of sound waves, any electrons' heat and a film's interfaces are left out.", "known_error": "It usually reads low, and it failed its check on films. For about 55 bulk oxide glasses at room temperature, it gave a median 0.8 of the measured value, and 0.65 to 1.1 for eight in ten. About a quarter of those were measured as diffusivities, which we multiplied by our own heat capacities. For 19 oxide and nitride films the median was 0.8 too, but that range was 0.5 to 1.6, and it predicted the changes between one laboratory's films no better than assuming none. In–Zn and In–Ga–Zn oxides read 0.45 to 0.75, and no oxide of Hf or Zr could be checked. Other temperatures are nearly unchecked, and the cold values can be much lower still, as Si₃N₄'s was at 100 K.", "at_300_k_w_per_m_k": 0.805, "along_x_y_and_z_at_300_k_w_per_m_k": [0.697, 0.86, 0.857], "by_temperature_w_per_m_k": {"100 K": 0.409, "150 K": 0.564, "200 K": 0.671, "250 K": 0.748, "300 K": 0.805, "400 K": 0.883, "500 K": 0.931, "600 K": 0.963}}, "dielectric_response": {"method": "Perturbation theory in r²SCAN+rVV10 by our DFT code, on a shifted 2×2×2 mesh, with the ions' part from the harmonic modes at Γ. One soft mode can dominate that part in a cell.", "known_error": "These weren't themselves checked against measurements. In 356 oxide cells both constants were a median 2% above those of a method in VASP, whose static constant erred by about 25% against measured oxides. That one was 1.6 to 1.8 times too high for five of nine films with much La or Zr, and only 0.4 to 0.6 of the four highest measured constants, those of Nb₂O₅, SrTa₂O₆, LaLuO₃ and a bismuth borate.", "electronic_dielectric_constant": 2.37, "static_dielectric_constant": 5.48, "mean_born_charges_e": {"Al": 2.66, "O": -1.68, "Si": 3.16, "Sr": 2.38}}, "run_times": ["r²SCAN+rVV10 relaxation, perturbation theory with a field and Allen–Feldman sums in our DFT code (97 atoms): 407 s on 16 vCPUs (AMD EPYC)."]}